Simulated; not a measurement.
{"formula": "Mg4MnS5", "space_group": "C2/m", "property": "orbital make-up of the electronic states", "method": {"name": "r²SCAN, with Löwdin's projections of the states", "program": "our DFT code", "known_error": "In our tests on 61 crystals, our DFT code and VASP agreed within 0.05 eV on a centre and 1 point on a share nine times in ten, but another choice of orbitals often changes a share by 10 to 60% of itself, and typically moves a centre by 0.1 eV, or by 0.3 for an early metal's d and 0.7 for a metal's p."}, "notes": ["Our DFT code projects the states on free atoms' orbitals, made orthogonal by Löwdin's method, and our own script averages over energy, so counts and shares are approximate.", "A shell's centre is the mean energy of the middle 80% of its filled states, over all its element's atoms, and its marks are the means around their 10% and 90% points. Its count includes its share of the bonds, so a formally empty shell has one too.", "Energies are from the valence-band top, and states are counted down to −12 eV, or −17 for S 3p. A shell may have gaps between its marks, so its centre is a mean and needn't be a level. Weight in a distant band can pull a mark far out, and the centre too.", "The shares of the highest filled and the lowest empty state are means over any states that are degenerate with them. Those within 0.3 eV can differ, since a flatter band nearby can outweigh that state.", "The rest of the states lies in shells that aren't named, such as most elements' outer s, or in no orbital, as between the atoms. Most metals' empty p shells aren't projected on, so their neighbours' counts and shares take in part of that weight.", "The remaining notes are on the crystal's structure and ground state.", "A non-collinear magnetic order, of which none was calculated, may be lower.", "r²SCAN can choose the wrong magnetic order, or give one to a crystal that really has none."], "caution": "The crystal's structure or ground state is in some doubt; see the notes after the results.", "values": {"filled_shells": {"Mn 3d": {"electrons_per_atom": 5.3, "centre_eV": -2.52, "lower_mark_eV": -4.1, "upper_mark_eV": -0.6}, "S 3p": {"electrons_per_atom": 5.4, "centre_eV": -2.77, "lower_mark_eV": -4.7, "upper_mark_eV": -1.1}}, "shares_within_0.3_eV_of_the_valence_band_top_percent": {"S 3p": 63, "Mn 3d": 32, "the rest": 5}, "shares_within_0.3_eV_of_the_conduction_band_bottom_percent": {"Mn 3d": 80, "S 3p": 3, "the rest": 17}, "shares_of_the_highest_filled_state_percent": {"S 3p": 67, "Mn 3d": 30, "the rest": 4}, "shares_of_the_lowest_empty_state_percent": {"Mn 3d": 79, "S 3p": 3, "the rest": 18}}, "structure": {"cell": {"a": 12.201, "b": 3.679, "c": 9.012, "beta": 119.5}, "sites": [["Mg", "4i", 0.2004, 0, 0.7999], ["Mg", "4i", 0.4005, 0, 0.6008], ["Mn", "2a", 0, 0, 0], ["S", "2c", 0, 0, 0.5], ["S", "4i", 0.1999, 0, 0.3], ["S", "4i", 0.4, 0, 0.0999]], "relaxed_in": "r²SCAN", "starting_structure": "a calculated one from the Alexandria database"}, "ground_state": {"method": "r²SCAN", "program": "our DFT code", "energy_above_hull_meV_per_atom": 15, "magnetic_order": "antiferromagnetic"}, "notes_on_the_results": {"notes": ["The remaining notes are on the crystal's structure and ground state.", "Without a U, the gap in r²SCAN of a compound with moments on an open d shell can be several times too narrow."]}, "run_times": {"this_property": ["Our DFT code, r²SCAN single point with density of states (40 atoms, 36 k-points, 270-point k-mesh for the density of states, spin-polarised): 3.3 min on 16 vCPUs (AMD EPYC)."]}}